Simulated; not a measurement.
{"material": "amorphous SiO₂/largely crystalline HfO₂ with an oxide layer of 75% Sn and 25% Al", "family": "dipole layers between amorphous silica and largely crystalline hafnia", "design": {"dopant": "Sn", "codopant": "Al", "share": 25}, "added_cations_1e14_per_cm2": {"Al": 1.81, "Sn": 5.44}, "method": "Learned potentials made this structure. NEP89 quenched the two films, and PET-MAD relaxed them, and then, with every mass set to 25 u, melted the middle of the stack at 5000 K, held it at 3200 K for 4.5 ps, cooled it to 1400 K in 9 ps and then to 100 K, and relaxed it. r²SCAN at 500 eV (PAW, Γ point, dipole correction) then relaxed it for up to 12 steps, towards 0.12 eV/Å. Atoms tagged 0 stayed where the potentials put them, and those tagged 2 moved as one body. The undoped stacks' and crystalline oxides' values were calculated beforehand in the DFT code, with the same PAW files. A threshold shift is the vacuum step of a blank, which is the same stack with a layer of HfO₂, less this stack's.", "check_against_measurements": "This method missed its check: for six elements, differences between mean shifts were 0.32 V off, where 0.25 was allowed and predicting no change gives 0.44. That supports a large change's direction, and not its size. The other quantities are unchecked. Measured with Al alone, in other stacks: +40 mV for each 10¹⁴/cm² (Suarez-Segovia et al., IEEE Electron Device Letters), and +0.12 V for 0.56 nm of its oxide (Zheng et al., IEEE Transactions on Electron Devices, 2022). No measured shift was compared for Sn.", "limits": "There is no silicon channel, gate metal or fixed charge, and the layer was put at the interface by hand. The potentials have no explicit long-range electrostatics. PET-MAD's energies favour large dipoles more than r²SCAN's do, so it probably exaggerates differences between layers. The slab's free faces can set its gap. The melt's height is fixed by an assumed volume for each oxide, which the added thickness mostly repeats.", "note": "This is one small glass. Its step scatters from glass to glass by 0.6 to 1.2 V, depending on the layer, so only the mean of many is a prediction. A state's shares are as the DFT code divides it among the atoms, and another division would give other shares.", "zero_of_the_shifts": "The blank only adds HfO₂ to HfO₂, which should shift nothing, yet its vacuum step lies 0.26 ± 0.05 V from that of the stack with no layer, for an unknown cause. So the zero of these shifts is unsure by about that much, and those from the blank were mostly more negative than the measured ones.", "threshold_shift_of_all_cells_V": {"mean": 0.015, "standard_error": 0.067, "cells": 117, "mean_from_the_stack_with_no_layer": 0.282}, "r2SCAN": {"vacuum_step_hafnia_less_silica_eV": -1.402, "slab_gap_eV": 2.675, "highest_filled_state_shares": {"O": 0.95, "Si": 0.0, "Hf": 0.05, "Al": 0.0, "Sn": 0.0}, "lowest_empty_state_shares": {"O": 0.58, "Si": 0.01, "Hf": 0.04, "Al": 0.01, "Sn": 0.37}, "threshold_shift_V": -0.526, "largest_force_left_eV_per_angstrom": 0.109, "dopants": {"Al": {"effective_coordination_number": 4.67, "oxygen_bond_angstrom": 1.818, "share_of_its_oxygens_on_Si": 0.1, "share_of_its_oxygens_on_Hf": 0.7}, "Sn": {"effective_coordination_number": 4.85, "oxygen_bond_angstrom": 2.029, "share_of_its_oxygens_on_Si": 0.1, "share_of_its_oxygens_on_Hf": 0.71}}, "Si_O_Si_bridges": 46, "oxygens_on_one_Si": 4, "O_O_bonds": 0}, "structure_from_the_learned_potentials": {"cell_angstrom": [10.5, 10.5, 29.0], "elements": "O O O O Si O O Si Si Si O O Si O O O O Si Si O O O O O Si Si O Si O O O O O Si Si Si O Si Si Si Si O O O O O O Si O O O O O O O O O O Si Si Si O O Si O O Si O O O Si O O O O O Hf O O Hf O O O O Hf O O O O O O O Hf O Hf O Hf O O Hf O O Hf Hf Hf Hf O Hf Hf O O Hf O O Hf O O O O O O Hf Hf O Hf O O O O O Hf Hf Hf O O Hf O Hf O O Hf O O O Al O Sn O Sn O Sn O Sn Al O O O Sn O O Sn O O O O O O", "tags": "10110100000110001001000101100101011111111000110110010101111011101001000121111222212212211111221112221112111221121212212121112112121222221221122211111111111111111111111", "positions_angstrom": [[2.303, 6.435, 10.266], [8.428, 9.501, 7.312], [1.214, 2.593, 9.529], [0.445, 6.611, 12.395], [6.46, 1.243, 5.835], [6.756, 3.865, 11.582], [7.334, 5.438, 5.552], [0.918, 10.482, 6.35], [5.293, 10.36, 8.08], [8.407, 6.592, 6.011], [3.147, 2.494, 5.918], [8.964, 4.907, 12.442], [7.539, 8.087, 11.162], [2.041, 4.934, 5.889], [6.105, 4.55, 7.802], [6.341, 0.931, 7.428], [5.19, 10.352, 9.687], [0.314, 2.493, 8.162], [7.405, 8.448, 8.007], [1.865, 10.149, 9.812], [0.814, 1.424, 7.072], [8.409, 8.034, 5.18], [5.873, 8.886, 7.619], [4.667, 5.301, 9.926], [0.693, 5.272, 6.756], [4.911, 9.303, 10.904], [5.393, 1.685, 12.071], [3.574, 0.929, 5.964], [9.287, 2.164, 8.555], [5.302, 2.794, 9.654], [3.861, 0.274, 7.439], [3.66, 9.885, 11.782], [2.281, 0.068, 5.452], [0.534, 9.515, 9.126], [10.455, 8.173, 12.538], [10.399, 5.208, 11.768], [7.206, 6.505, 11.31], [0.896, 6.535, 9.512], [9.014, 1.328, 9.932], [7.369, 5.205, 12.28], [2.125, 10.282, 11.41], [7.872, 6.982, 7.503], [10.147, 10.115, 5.401], [5.003, 0.852, 5.166], [6.292, 9.007, 11.744], [0.25, 8.01, 9.638], [0.218, 3.897, 7.421], [6.266, 2.453, 10.925], [8.962, 8.392, 11.883], [9.927, 5.966, 5.985], [1.153, 6.205, 7.984], [4.461, 7.894, 10.243], [7.592, 0.254, 5.175], [1.07, 9.241, 12.046], [3.555, 4.084, 7.929], [7.466, 1.474, 10.383], [3.953, 6.282, 12.292], [1.03, 5.512, 17.892], [0.87, 2.473, 11.135], [6.264, 4.364, 6.17], [3.855, 6.46, 10.699], [9.73, 10.388, 9.602], [10.327, 5.492, 10.164], [4.898, 4.13, 8.843], [0.903, 3.909, 11.928], [6.743, 2.852, 5.721], [3.355, 4.049, 6.304], [1.849, 1.354, 11.817], [0.94, 9.397, 7.554], [4.732, 4.597, 5.615], [8.635, 9.6, 5.703], [7.6, 8.472, 9.598], [4.517, 9.551, 22.019], [2.465, 0.212, 17.639], [5.357, 3.947, 16.721], [6.055, 4.546, 19.482], [7.212, 6.151, 19.57], [7.286, 0.805, 23.779], [1.988, 9.55, 21.813], [0.746, 2.552, 23.401], [7.286, 7.808, 23.791], [2.471, 7.349, 14.724], [7.286, 4.3, 23.785], [4.843, 4.306, 23.828], [3.74, 5.952, 14.215], [4.842, 7.8, 23.83], [4.521, 2.554, 22.014], [3.234, 7.783, 20.212], [8.291, 2.983, 18.0], [0.776, 4.332, 20.054], [8.51, 4.265, 20.189], [3.832, 5.752, 18.239], [5.991, 2.552, 23.408], [9.764, 9.551, 22.022], [2.024, 2.674, 19.692], [6.63, 6.594, 17.538], [7.147, 2.666, 19.702], [4.844, 0.804, 23.83], [7.237, 6.06, 21.83], [5.99, 9.551, 23.411], [0.404, 2.348, 18.444], [2.757, 0.815, 20.155], [4.491, 0.86, 17.662], [0.741, 6.052, 23.404], [9.907, 4.344, 18.609], [9.705, 8.117, 18.719], [10.406, 7.837, 16.729], [3.403, 7.802, 22.299], [5.985, 6.053, 23.411], [5.029, 10.205, 19.183], [9.336, 10.37, 16.158], [8.65, 7.804, 22.312], [0.291, 9.904, 18.75], [7.236, 9.553, 21.826], [2.193, 6.023, 19.623], [4.52, 6.054, 22.011], [10.098, 4.306, 23.832], [4.126, 1.534, 15.496], [2.039, 7.805, 23.777], [7.935, 9.237, 18.208], [9.766, 6.056, 22.018], [6.754, 9.509, 19.844], [0.555, 0.812, 17.169], [7.855, 0.811, 20.123], [3.406, 4.303, 22.296], [5.02, 6.757, 15.544], [3.33, 4.204, 20.121], [1.993, 2.554, 21.813], [10.351, 8.475, 14.081], [2.039, 4.299, 23.77], [1.68, 6.851, 16.452], [3.408, 0.802, 22.296], [8.654, 4.304, 22.311], [10.099, 0.804, 23.83], [9.768, 2.556, 22.018], [0.744, 9.55, 23.403], [8.355, 7.919, 20.256], [8.656, 0.803, 22.308], [2.039, 0.8, 23.767], [2.766, 8.024, 17.68], [2.182, 9.393, 19.464], [1.99, 6.058, 21.817], [10.097, 7.8, 23.835], [7.241, 2.558, 21.824], [4.635, 4.066, 18.445], [7.819, 8.215, 15.407], [7.132, 3.142, 16.348], [7.001, 2.468, 14.482], [5.156, 2.294, 13.912], [6.612, 5.562, 13.679], [2.825, 3.128, 15.822], [3.176, 2.891, 17.856], [6.98, 6.258, 15.571], [9.543, 8.732, 15.492], [3.855, 3.778, 14.067], [5.82, 7.681, 19.558], [9.833, 1.953, 11.193], [7.205, 9.855, 16.497], [5.345, 2.297, 18.884], [8.238, 4.79, 15.962], [4.796, 7.481, 17.682], [5.265, 9.329, 16.778], [1.196, 2.029, 15.764], [6.51, 1.154, 16.846], [0.822, 7.629, 19.714], [2.378, 5.055, 15.61], [8.998, 6.158, 18.516]]}, "structure_after_r2SCAN": {"cell_angstrom": [10.5, 10.5, 29.0], "elements": "O O O O Si O O Si Si Si O O Si O O O O Si Si O O O O O Si Si O Si O O O O O Si Si Si O Si Si Si Si O O O O O O Si O O O O O O O O O O Si Si Si O O Si O O Si O O O Si O O O O O Hf O O Hf O O O O Hf O O O O O O O Hf O Hf O Hf O O Hf O O Hf Hf Hf Hf O Hf Hf O O Hf O O Hf O O O O O O Hf Hf O Hf O O O O O Hf Hf Hf O O Hf O Hf O O Hf O O O Al O Sn O Sn O Sn O Sn Al O O O Sn O O Sn O O O O O O", "tags": "10110100000110001001000101100101011111111000110110010101111011101001000121111222212212211111221112221112111221121212212121112112121222221221122211111111111111111111111", "positions_angstrom": [[2.317, 6.359, 10.275], [8.428, 9.501, 7.312], [1.221, 2.583, 9.522], [0.471, 6.6, 12.31], [6.46, 1.243, 5.835], [6.813, 3.83, 11.532], [7.334, 5.438, 5.552], [0.918, 10.482, 6.35], [5.293, 10.36, 8.08], [8.407, 6.592, 6.011], [3.147, 2.494, 5.918], [9.0, 4.888, 12.441], [7.551, 8.075, 11.174], [2.041, 4.934, 5.889], [6.105, 4.55, 7.802], [6.341, 0.931, 7.428], [5.184, 10.319, 9.688], [0.314, 2.493, 8.162], [7.405, 8.448, 8.007], [1.893, 10.127, 9.819], [0.814, 1.424, 7.072], [8.409, 8.034, 5.18], [5.873, 8.886, 7.619], [4.696, 5.288, 9.933], [0.693, 5.272, 6.756], [4.911, 9.283, 10.915], [5.462, 1.626, 12.045], [3.574, 0.929, 5.964], [9.287, 2.164, 8.555], [5.303, 2.781, 9.643], [3.861, 0.274, 7.439], [3.673, 9.884, 11.802], [2.281, 0.068, 5.452], [0.559, 9.497, 9.13], [10.481, 8.149, 12.519], [10.417, 5.184, 11.735], [7.216, 6.497, 11.372], [0.914, 6.507, 9.517], [9.031, 1.306, 9.916], [7.403, 5.152, 12.272], [2.14, 10.28, 11.415], [7.872, 6.982, 7.503], [10.147, 10.115, 5.401], [5.003, 0.852, 5.166], [6.3, 8.994, 11.75], [0.297, 7.995, 9.664], [0.218, 3.897, 7.421], [6.295, 2.422, 10.889], [8.97, 8.396, 11.907], [9.927, 5.966, 5.985], [1.153, 6.205, 7.984], [4.441, 7.862, 10.31], [7.592, 0.254, 5.175], [1.067, 9.264, 12.063], [3.555, 4.084, 7.929], [7.48, 1.434, 10.346], [3.98, 6.149, 12.313], [1.162, 5.234, 17.923], [0.88, 2.458, 11.124], [6.264, 4.364, 6.17], [3.86, 6.407, 10.733], [9.755, 10.37, 9.596], [10.326, 5.456, 10.131], [4.898, 4.13, 8.843], [0.92, 3.893, 11.914], [6.743, 2.852, 5.721], [3.355, 4.049, 6.304], [1.864, 1.35, 11.81], [0.94, 9.397, 7.554], [4.732, 4.597, 5.615], [8.635, 9.6, 5.703], [7.608, 8.443, 9.604], [4.585, 9.293, 22.05], [2.612, -0.033, 17.656], [5.541, 3.739, 16.743], [6.179, 4.284, 19.506], [7.337, 5.888, 19.6], [7.354, 0.546, 23.81], [2.056, 9.291, 21.844], [0.814, 2.293, 23.433], [7.354, 7.549, 23.822], [2.562, 7.098, 14.752], [7.354, 4.042, 23.816], [4.911, 4.047, 23.859], [3.864, 5.747, 14.233], [4.91, 7.541, 23.861], [4.589, 2.295, 22.045], [3.34, 7.523, 20.24], [8.429, 2.72, 18.013], [0.902, 4.069, 20.096], [8.621, 3.996, 20.219], [3.962, 5.502, 18.267], [6.059, 2.294, 23.439], [9.832, 9.292, 22.053], [2.155, 2.414, 19.714], [6.773, 6.356, 17.579], [7.266, 2.413, 19.724], [4.912, 0.545, 23.861], [7.305, 5.802, 21.861], [6.058, 9.293, 23.442], [0.557, 2.086, 18.451], [2.864, 0.558, 20.186], [4.637, 0.596, 17.663], [0.809, 5.794, 23.435], [10.049, 4.076, 18.657], [9.826, 7.854, 18.745], [10.53, 7.552, 16.745], [3.471, 7.543, 22.33], [6.053, 5.794, 23.442], [5.14, 9.951, 19.197], [9.467, 10.1, 16.187], [8.718, 7.545, 22.344], [0.435, 9.634, 18.736], [7.304, 9.295, 21.857], [2.316, 5.762, 19.652], [4.588, 5.795, 22.042], [10.166, 4.047, 23.864], [4.264, 1.311, 15.484], [2.107, 7.546, 23.808], [8.056, 8.996, 18.232], [9.834, 5.797, 22.049], [6.867, 9.255, 19.867], [0.703, 0.552, 17.176], [7.96, 0.553, 20.148], [3.474, 4.044, 22.327], [5.116, 6.53, 15.611], [3.454, 3.939, 20.142], [2.061, 2.296, 21.844], [10.449, 8.334, 14.082], [2.107, 4.04, 23.801], [1.818, 6.59, 16.493], [3.476, 0.544, 22.328], [8.722, 4.045, 22.342], [10.167, 0.545, 23.862], [9.836, 2.297, 22.05], [0.812, 9.291, 23.434], [8.463, 7.669, 20.276], [8.724, 0.544, 22.339], [2.107, 0.541, 23.798], [2.896, 7.776, 17.707], [2.305, 9.14, 19.486], [2.058, 5.8, 21.848], [10.165, 7.542, 23.866], [7.309, 2.299, 21.855], [4.768, 3.816, 18.456], [7.946, 7.939, 15.447], [7.286, 2.888, 16.354], [7.137, 2.264, 14.472], [5.292, 2.105, 13.923], [6.651, 5.405, 13.7], [2.953, 2.887, 15.832], [3.317, 2.664, 17.857], [7.072, 6.0, 15.616], [9.67, 8.459, 15.521], [3.992, 3.581, 14.089], [5.937, 7.423, 19.589], [9.844, 1.936, 11.181], [7.355, 9.603, 16.507], [5.48, 2.042, 18.878], [8.358, 4.547, 15.938], [4.928, 7.236, 17.721], [5.419, 9.085, 16.812], [1.337, 1.777, 15.772], [6.656, 0.902, 16.82], [0.944, 7.367, 19.72], [2.517, 4.813, 15.638], [9.13, 5.89, 18.556]]}, "run_times": ["melt and quench of 2 cells with the learned potential PET-MAD, 64 runs (167 atoms): 3,048 to 6,376 s each on 4 vCPUs (AMD EPYC, Intel Xeon).", "r²SCAN relaxation, 128 runs (167 atoms): 121 to 1,069 s each on 16 vCPUs (AMD EPYC, Intel Xeon).", "HSE06 single point, 2 runs (167 atoms): 649 to 962 s each on 16 vCPUs (Intel Xeon)."]}